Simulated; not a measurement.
{"formula": "AgZn3(CO3)4", "space_group": "C2", "property": "band gap and magnetic moments under pressure", "method": {"name": "r²SCAN, from cells of slightly less and more volume with the shape and atoms relaxed, at 0 K", "program": "dft", "known_error": "In our tests of r²SCAN on nine mostly stiff crystals without moments, the gap's dE/d ln V was on average 1.0 eV from the measured one and its dE/dP 7 meV per GPa, though a soft crystal's error per GPa can be many times that, and those tests say nothing of a magnet's slopes."}, "notes": ["The remaining notes are on the crystal's structure and ground state.", "r²SCAN can choose the wrong magnetic order, or give one to a crystal that really has none."], "caution": "Some of these results are doubtful; see the notes after them.", "values": {"gap_slope_with_pressure_meV_per_GPa": 6.9, "gap_slope_with_log_volume_eV": -0.76, "least_direct_gap_slope_with_log_volume_eV": -0.73, "log_moment_slope_with_log_volume": -0.07, "hydrostatic_bulk_modulus_GPa": 111}, "structure": {"cell": {"a": 7.544, "b": 9.538, "c": 6.074, "beta": 111.56}, "sites": [["Ag", "2a", 0, 0, 0], ["Zn", "2a", 0, 0.4287, 0], ["Zn", "4c", 0.2295, 0.737, 0.5351], ["C", "2b", 0, 0.0052, 0.5], ["C", "2b", 0, 0.4671, 0.5], ["C", "4c", 0.2295, 0.6998, 0.0417], ["O", "2b", 0, 0.6017, 0.5], ["O", "2b", 0, 0.8721, 0.5], ["O", "4c", 0.0673, 0.3997, 0.3649], ["O", "4c", 0.0803, 0.0729, 0.3785], ["O", "4c", 0.1774, 0.766, 0.1881], ["O", "4c", 0.2035, 0.265, 0.0952], ["O", "4c", 0.2189, 0.5636, 0.0276]], "relaxed_in": "r²SCAN", "starting_structure": "a calculated one from the Alexandria database"}, "ground_state": {"method": "r²SCAN", "program": "dft", "energy_above_hull_meV_per_atom": 35, "band_gap_eV": 0.31, "magnetic_order": "antiferromagnetic", "kind_of_order_is_decided_in_this_method": false}, "notes_on_the_results": {"notes": ["With 1% less and more volume (steps of 0.01 in ln V), and the shape and atoms relaxed, in the same magnetic order, the pressure changes by +1.14 and −1.08 GPa, which is a bulk modulus of 111 GPa. Each 1% of volume changes a by 0.36%, b by 0.25% and c by 0.23%, and the angles too.", "The r²SCAN gap changes by +7 meV when squeezed and by −8 meV when stretched, so dE/d ln V is −0.76 eV and dE/dP is 6.9 meV per GPa.", "The least direct gap changes by +7 meV when squeezed and by −7 meV when stretched, so its dE/d ln V is −0.73 eV and its dE/dP is 6.6 meV per GPa.", "The integral of the spin density's size, which is 0.05 μB per atom, changes by +0.07% when squeezed and by −0.07% when stretched, so d ln m/d ln V is −0.07.", "A slope of under 1 eV in the volume is within the method's error, so even its sign is unsure.", "The remaining notes are on the crystal's structure and ground state.", "The crystal's relaxation began in space group R32 with 20 atoms in the primitive cell, and didn't keep that symmetry.", "The magnetic order is undecided, since the states that were compared may fill their orbitals differently.", "Against the structure on which the magnetic orders were first compared, the lowest one's relaxation shifts atoms by up to 0.25 Å.", "Without a U, the gap in r²SCAN of a compound with moments on an open d shell can be several times too narrow."]}, "run_times": {"this_property": ["r²SCAN relaxation in a fixed cell, 7 runs (40 atoms, 108 k-points, spin-polarised): from 43 s (1 step) to 2.0 min (6 steps) on 16 vCPUs (AMD EPYC), summing to 9.6 min.", "r²SCAN single point with band energies, 3 runs (40 atoms, 108 k-points, bands at 51 k-points, spin-polarised): 54 to 67 s each on 16 vCPUs, summing to 3.1 min.", "Together these used 3.4 vCPU-hours."]}}